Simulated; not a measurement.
{"material": "amorphous Sc₀.₅Si₀.₅O₁.₀₇N₀.₄₆ on AlGaAs₂", "family": "amorphous insulators on silicon, germanium and other cubic channels", "design": {"channel": "AlGaAs2", "host": "Sc", "guest": "Si", "share": 0.5, "nitrogen": 0.3}, "what": "one cell of amorphous Sc₀.₅Si₀.₅O₁.₀₇N₀.₄₆", "formula": "Sc23N21O49Si23", "method": "Quenched from the melt with the learned potential PET-MAD, which also gave the vibrations, and relaxed with its cell in r²SCAN (our DFT code). The gap with vibrations is from one snapshot, so its difference from the gap at rest is noisy. A gap is at Γ. It passes over one filled level for every 20 anions, and up to as many empty ones that are spread over fewer than ten atoms. The optical permittivity is from r²SCAN in VASP.", "check_against_measurements": {"summary": "This method failed its check, against internal photoemission from one group on 12 channels and photoemission from seven groups on silicon. Between channels, a change in the insulator's conduction edge over the channel's valence edge was 0.68 eV off (root mean square), where 0.5 was allowed and predicting no change gives 0.70. A change of insulator was 0.69 eV off for electrons, against 0.64, and 0.87 for holes, against 0.92. Without silica, both were about twice as far off as predicting no change. Against internal photoemission, the conduction edges of insulators other than silica lay 0.5 eV too low on silicon, on average, and 0.5 eV too high on germanium. Barriers for holes were 0.7 eV too high on average, and Al₂O₃'s and HfO₂'s on silicon 0.9 to 2.3 eV too high. Nine of the alloy channels weren't compared, SiGe among them. The channel's gap, which the barrier for electrons subtracts, is unchecked, as are the density, the permittivity and the bonds.", "properties": {}}, "caveats": ["By our own rule, a cell is partly crystallised if its cations' strongest Bragg peak is over half a perfect crystal's. Glassy ones have 0.15 to 0.4 of it, and some lie between.", "The hybrid's gaps of these glasses can miss those of real films by about 2 eV either way. Silica's is 9.9 eV against a measured 8.9 (Afanas'ev and Stesmans, 2000)."], "quench_ps": 13.8, "partly_crystallised": false, "density_g_cm3": 3.082, "optical_permittivity_zz": 3.654, "gap_ev": {"r2scan": 3.916, "hse06": 5.05, "dielectric_dependent_pbe0": 5.817, "dielectric_dependent_pbe0_with_vibrations": 5.6}, "cations": {"Sc": {"anions_around": 5.913, "median_bond_angstrom": 2.156}, "Si": {"anions_around": 4.043, "median_bond_angstrom": 1.668}}, "largest_force_left_ev_angstrom": 0.027, "structure_from_learned_potential": {"lattice_angstrom": [[11.449, 0.0, 0.0], [0.0, 11.449, 0.0], [0.0, 0.0, 11.449]], "sites_fractional": [["O", 0.4848, 0.7224, 0.6584], ["Si", 0.8106, 0.6293, 0.6211], ["O", 0.2675, 0.112, 0.2604], ["Sc", 0.6213, 0.0576, 0.832], ["Sc", 0.0712, 0.7728, 0.6912], ["O", 0.4549, 0.8653, 0.1524], ["Si", 0.9356, 0.9899, 0.8901], ["Sc", 0.2414, 0.0359, 0.4123], ["Sc", 0.1653, 0.6814, 0.9423], ["O", 0.9644, 0.2747, 0.5079], ["O", 0.5517, 0.0555, 0.285], ["O", 0.4676, 0.5484, 0.181], ["N", 0.1271, 0.6028, 0.6231], ["O", 0.0165, 0.6603, 0.8223], ["Si", 0.5726, 0.2494, 0.9869], ["N", 0.2978, 0.4923, 0.9725], ["O", 0.7332, 0.5034, 0.3613], ["Si", 0.9943, 0.8203, 0.0721], ["O", 0.4703, 0.9802, 0.7827], ["N", 0.4801, 0.1414, 0.9451], ["O", 0.7917, 0.1238, 0.393], ["Si", 0.6029, 0.2522, 0.5763], ["O", 0.0792, 0.7277, 0.4301], ["Sc", 0.1978, 0.2413, 0.8067], ["O", 0.258, 0.1698, 0.5379], ["O", 0.5191, 0.3644, 0.5911], ["Sc", 0.8382, 0.3941, 0.4731], ["Sc", 0.0128, 0.6147, 0.2495], ["O", 0.8238, 0.0721, 0.8435], ["Si", 0.7336, 0.8577, 0.9973], ["O", 0.2404, 0.8666, 0.3232], ["Sc", 0.5804, 0.6611, 0.7907], ["Si", 0.2078, 0.3944, 0.0384], ["O", 0.1113, 0.9158, 0.581], ["N", 0.0948, 0.3259, 0.686], ["Sc", 0.3877, 0.1102, 0.6503], ["O", 0.5433, 0.3449, 0.261], ["O", 0.6811, 0.2395, 0.8845], ["N", 0.6365, 0.9514, 0.4873], ["O", 0.3546, 0.2865, 0.732], ["Si", 0.3876, 0.0455, 0.8818], ["O", 0.2179, 0.772, 0.8005], ["Si", 0.7418, 0.7933, 0.2528], ["O", 0.0041, 0.5231, 0.4027], ["Sc", 0.1906, 0.3282, 0.5239], ["O", 0.8826, 0.9496, 0.5147], ["Sc", 0.2947, 0.5652, 0.16], ["Si", 0.4155, 0.4038, 0.678], ["O", 0.6267, 0.1953, 0.1073], ["O", 0.5111, 0.6236, 0.9592], ["N", 0.7125, 0.7674, 0.112], ["N", 0.8854, 0.8937, 0.9979], ["Si", 0.7844, 0.4445, 0.2363], ["Sc", 0.8614, 0.6545, 0.9033], ["O", 0.9862, 0.6796, 0.0458], ["N", 0.4558, 0.5052, 0.778], ["N", 0.5158, 0.3861, 0.0093], ["O", 0.9952, 0.1045, 0.6489], ["N", 0.8463, 0.6978, 0.32], ["Sc", 0.9612, 0.4149, 0.0336], ["Si", 0.7676, 0.989, 0.426], ["O", 0.3234, 0.969, 0.9845], ["O", 0.1227, 0.852, 0.0142], ["N", 0.894, 0.2502, 0.997], ["N", 0.7971, 0.9199, 0.2996], ["O", 0.0, 0.906, 0.7945], ["Si", 0.218, 0.7394, 0.3861], ["O", 0.7302, 0.3019, 0.5624], ["O", 0.924, 0.7199, 0.5812], ["Sc", 0.3125, 0.6337, 0.6372], ["Si", 0.8251, 0.2185, 0.8733], ["Sc", 0.171, 0.9505, 0.8656], ["N", 0.8195, 0.3148, 0.2906], ["O", 0.3177, 0.4589, 0.5871], ["O", 0.9051, 0.4855, 0.8935], ["O", 0.6844, 0.4751, 0.14], ["O", 0.4102, 0.0077, 0.4843], ["N", 0.0584, 0.1926, 0.1682], ["Sc", 0.5575, 0.781, 0.506], ["Si", 0.5363, 0.0426, 0.4261], ["Sc", 0.5332, 0.0282, 0.1041], ["Si", 0.7226, 0.6434, 0.3892], ["O", 0.2853, 0.712, 0.0769], ["N", 0.6449, 0.9712, 0.9857], ["O", 0.562, 0.1845, 0.4545], ["Si", 0.976, 0.2454, 0.6491], ["O", 0.0196, 0.8206, 0.2109], ["N", 0.2733, 0.0795, 0.7915], ["N", 0.0495, 0.0761, 0.9316], ["O", 0.0518, 0.0531, 0.4159], ["O", 0.5678, 0.1564, 0.6745], ["O", 0.1472, 0.2896, 0.3544], ["N", 0.9031, 0.5126, 0.5996], ["Sc", 0.5401, 0.7135, 0.1345], ["Sc", 0.2842, 0.8752, 0.1358], ["Sc", 0.6578, 0.2153, 0.2843], ["Si", 0.1891, 0.2287, 0.2314], ["N", 0.1207, 0.3063, 0.9614], ["O", 0.7561, 0.6176, 0.7505], ["O", 0.2074, 0.6348, 0.2896], ["O", 0.3176, 0.7179, 0.4837], ["N", 0.6991, 0.665, 0.5321], ["N", 0.6177, 0.7276, 0.3213], ["O", 0.1224, 0.4942, 0.106], ["Sc", 0.0147, 0.4907, 0.7407], ["Sc", 0.9545, 0.1999, 0.3311], ["O", 0.7151, 0.77, 0.8844], ["O", 0.8765, 0.272, 0.7499], ["Sc", 0.9462, 0.8424, 0.369], ["Si", 0.0308, 0.1916, 0.022], ["Si", 0.0169, 0.6038, 0.5223], ["Si", 0.4425, 0.497, 0.9275], ["Si", 0.5477, 0.4317, 0.1529], ["Si", 0.0124, 0.009, 0.5472], ["O", 0.8979, 0.5031, 0.1754], ["O", 0.2665, 0.3259, 0.1522]]}, "structure_after_r2scan": {"lattice_angstrom": [[11.214, -0.22, -0.187], [-0.22, 11.767, 0.244], [-0.187, 0.244, 11.274]], "sites_fractional": [["O", 0.4844, 0.7269, 0.6592], ["Si", 0.8112, 0.6192, 0.6274], ["O", 0.265, 0.1402, 0.2671], ["Sc", 0.6233, 0.0585, 0.8288], ["Sc", 0.0708, 0.7762, 0.7042], ["O", 0.4692, 0.8572, 0.1569], ["Si", 0.9355, 0.9943, 0.896], ["Sc", 0.2326, 0.0436, 0.4065], ["Sc", 0.1609, 0.6811, 0.956], ["O", 0.9701, 0.2776, 0.5016], ["O", 0.5368, 0.059, 0.2786], ["O", 0.462, 0.5368, 0.1721], ["N", 0.1373, 0.6074, 0.6408], ["O", 0.0143, 0.6545, 0.8311], ["Si", 0.5733, 0.2492, 0.978], ["N", 0.2973, 0.5026, 0.9518], ["O", 0.7255, 0.4975, 0.3623], ["Si", 0.9949, 0.8272, 0.0872], ["O", 0.4672, 0.9812, 0.779], ["N", 0.4851, 0.1379, 0.9364], ["O", 0.7856, 0.1163, 0.3736], ["Si", 0.6063, 0.25, 0.5669], ["O", 0.0881, 0.7248, 0.4393], ["Sc", 0.2043, 0.2364, 0.8067], ["O", 0.2511, 0.1686, 0.5325], ["O", 0.5286, 0.3614, 0.5819], ["Sc", 0.8513, 0.4022, 0.4713], ["Sc", 0.0003, 0.6319, 0.2603], ["O", 0.8238, 0.0753, 0.8417], ["Si", 0.7356, 0.8526, 0.9971], ["O", 0.2439, 0.8697, 0.3216], ["Sc", 0.5922, 0.6646, 0.7862], ["Si", 0.2094, 0.4047, 0.0205], ["O", 0.094, 0.9146, 0.5749], ["N", 0.1007, 0.328, 0.686], ["Sc", 0.3842, 0.1103, 0.6457], ["O", 0.5376, 0.3383, 0.2521], ["O", 0.682, 0.243, 0.8758], ["N", 0.6238, 0.9472, 0.4792], ["O", 0.3584, 0.2846, 0.7198], ["Si", 0.3895, 0.0413, 0.8785], ["O", 0.2068, 0.7899, 0.8233], ["Si", 0.7367, 0.7839, 0.2565], ["O", 0.0051, 0.5269, 0.4148], ["Sc", 0.1964, 0.3276, 0.5227], ["O", 0.8707, 0.9563, 0.5203], ["Sc", 0.2864, 0.5526, 0.1717], ["Si", 0.4242, 0.4004, 0.6646], ["O", 0.6311, 0.1958, 0.1016], ["O", 0.5192, 0.6167, 0.9476], ["N", 0.7117, 0.7589, 0.1125], ["N", 0.8872, 0.9016, 0.0096], ["Si", 0.7766, 0.4518, 0.2349], ["Sc", 0.8629, 0.6384, 0.9199], ["O", 0.9885, 0.6907, 0.0577], ["N", 0.4597, 0.5036, 0.7613], ["N", 0.511, 0.3807, 0.9967], ["O", 0.9973, 0.109, 0.6494], ["N", 0.8395, 0.6917, 0.3337], ["Sc", 0.9557, 0.398, 0.0649], ["Si", 0.7579, 0.9845, 0.4183], ["O", 0.3365, 0.9668, 0.9926], ["O", 0.1301, 0.8563, 0.0382], ["N", 0.8957, 0.2433, 0.9954], ["N", 0.7934, 0.9065, 0.3065], ["O", 0.9969, 0.9119, 0.8026], ["Si", 0.2236, 0.7422, 0.3839], ["O", 0.7382, 0.2949, 0.5456], ["O", 0.9248, 0.7146, 0.5808], ["Sc", 0.3248, 0.6196, 0.6331], ["Si", 0.8258, 0.218, 0.8686], ["Sc", 0.1688, 0.9525, 0.8808], ["N", 0.8204, 0.3232, 0.28], ["O", 0.3251, 0.457, 0.5688], ["O", 0.9116, 0.4766, 0.9146], ["O", 0.6775, 0.4795, 0.1317], ["O", 0.3986, 0.0118, 0.4846], ["N", 0.0573, 0.2218, 0.1683], ["Sc", 0.5442, 0.7742, 0.4974], ["Si", 0.5255, 0.0423, 0.4221], ["Sc", 0.5351, 0.0201, 0.0973], ["Si", 0.7111, 0.6319, 0.396], ["O", 0.3031, 0.7014, 0.0807], ["N", 0.6447, 0.9615, 0.9816], ["O", 0.5578, 0.1808, 0.448], ["Si", 0.9804, 0.2464, 0.6466], ["O", 0.0082, 0.8195, 0.2304], ["N", 0.27, 0.0766, 0.7904], ["N", 0.0544, 0.079, 0.9401], ["O", 0.044, 0.0674, 0.4162], ["O", 0.5708, 0.1556, 0.6691], ["O", 0.1606, 0.3232, 0.3492], ["N", 0.9071, 0.5104, 0.6122], ["Sc", 0.5319, 0.7045, 0.1257], ["Sc", 0.2963, 0.8585, 0.1401], ["Sc", 0.6513, 0.2152, 0.2782], ["Si", 0.1941, 0.2554, 0.2334], ["N", 0.1282, 0.3052, 0.9524], ["O", 0.764, 0.6101, 0.7611], ["O", 0.2026, 0.6454, 0.284], ["O", 0.3359, 0.7141, 0.4736], ["N", 0.69, 0.6489, 0.5406], ["N", 0.608, 0.7145, 0.3215], ["O", 0.1215, 0.4973, 0.0854], ["Sc", 0.0195, 0.481, 0.7609], ["Sc", 0.9458, 0.2035, 0.3271], ["O", 0.7246, 0.7686, 0.8828], ["O", 0.8789, 0.2722, 0.7436], ["Sc", 0.939, 0.8324, 0.3994], ["Si", 0.0362, 0.1955, 0.0195], ["Si", 0.0243, 0.6035, 0.535], ["Si", 0.4435, 0.4963, 0.9124], ["Si", 0.5395, 0.4263, 0.1419], ["Si", 0.0047, 0.0165, 0.5482], ["O", 0.8937, 0.516, 0.1779], ["O", 0.273, 0.3505, 0.1473]]}, "run_times": ["r²SCAN and HSE06 on the channel's crystal in our DFT code (8 atoms): 41 s on 16 vCPUs (AMD EPYC).", "melt, quench and vibrations of the glass with PET-MAD, 6 runs (116 atoms): 2,148 to 4,333 s each on 4 vCPUs (AMD EPYC).", "r²SCAN relaxation of the glass in our DFT code, 6 runs (116 atoms): 137 to 401 s each on 16 vCPUs (AMD EPYC, Intel Xeon).", "levels of the glass in our DFT code, once with HSE06 and twice with dielectric-dependent PBE0, 6 runs (116 atoms): 233 to 393 s each on 16 vCPUs (AMD EPYC, Intel Xeon).", "melt and quench of the insulator on the channel with PET-MAD, 10 runs (245 atoms): 622 to 1,292 s each on 16 vCPUs (AMD EPYC, Intel Xeon).", "r²SCAN relaxation of the stack in our DFT code, 10 runs (245 atoms): 180 to 632 s each on 16 vCPUs (AMD EPYC, Intel Xeon)."]}